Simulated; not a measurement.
{"formula": "NbV2O7", "space_group": "Pa-3", "property": "magnetic ground state among collinear orders", "method": {"name": "r²SCAN+U (U = 1 eV on V)", "program": "dft", "known_error": "On oxides and halides with a U in our tests, it told rightly whether a magnet has a net moment or is an antiferromagnet in 158 of 184, missed measured ordered moments by 0.3 μB on average, and gave an order to 10 of 11 that really have none. Its competing phases and elements may have used one too. Put on one zero, their energies agreed within 0.13 meV per atom in nine of ten, but about one magnetic run in fifty ended in another state."}, "notes": ["The moments are spins alone, and a site's is that within a sphere whose radius is about 0.4 of its atom's shortest bond.", "A label such as O1 counts that element's sites, in the structure's order.", "The polarisation is averaged over about 0.1 eV.", "A U can give moments to a compound with one d electron that really has none, as it does the metal SrVO₃, and VO₂, whose ions really pair."], "caution": "Some of these results are doubtful; see the notes after them.", "structure": {"cell": {"a": 8.749}, "sites": [["Nb", "4a", 0, 0, 0], ["V", "8c", 0.384, 0.384, 0.384], ["O", "4b", 0.5, 0.5, 0.5], ["O", "24d", 0.063, 0.6968, 0.4079]], "relaxed_in": "r²SCAN+U (U = 1 eV on V)", "starting_structure": "a calculated one from the Alexandria database"}, "values": {"magnetic_order": "ferromagnetic", "kind_of_order_is_decided_in_this_method": true, "net_moment_μB_per_formula_unit": 1.0, "magnetisation_T": 0.07, "site_moments_μB": {"Nb": 0.14, "V": 0.34, "O1": -0.05, "O2": -0.03}, "spin_polarisation_at_fermi_level_percent": 99, "whole_band_gap_of_the_insulating_spin_eV": 3.07, "list_of_orders": [{"order": "parallel spins", "energy_meV_per_magnetic_atom": 0}, {"order": "spins opposed in half of the V–V pairs at 4.96 Å and none at 7.31 Å", "energy_meV_per_magnetic_atom": 12.0}, {"order": "spins opposed in half of the V–V pairs at 4.96 Å and all at 7.31 Å", "energy_meV_per_magnetic_atom": 12.6}, {"order": "spins opposed in 2/3 of the V–V pairs at 4.96 Å and none at 7.31 Å", "energy_meV_per_magnetic_atom": 13.2}]}, "ground_state": {"method": "r²SCAN+U", "program": "dft", "energy_above_hull_meV_per_atom": 49}, "notes_on_the_results": {"notes": ["By their coarse meshes of k-points, the list's energies can be several meV off.", "The pairs that O bridges at over 140° are V–O–V at 3.52 Å (180°).", "This is the lowest state found from 13 collinear starts. The list's distances and energies, per V, are from rougher runs with fewer k-points, on the structure relaxed from parallel spins. The list leaves out the state without moments, which lies at +22.", "The V ions lie on a symmetry axis and, by a rough count from the net moment, may have their d level partly filled, and no run started from a Jahn–Teller distortion that alternates from ion to ion. So r²SCAN+U could have missed a gap that needs such a distortion, or an order of the orbitals or charges.", "The electrons with a U may settle in several states, and this is the lowest that a search found in this cell.", "The ground state's Fermi level lies about 0.8 eV above a gap of about 2.1 eV, with 4 electrons between them for every 40 atoms. It is a half-metal, with its gap in the minority spin.", "The crystal comes out as a metal with its U, which suits insulators: a U favours moments, and an order of charges or orbitals that would open a gap can be missed."]}}